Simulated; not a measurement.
{"formula": "Ga2Si2O7", "space_group": "P2_1/c", "property": "point defect", "of": {"defect": "interstitial O"}, "method": {"name": "r²SCAN supercell at one k-point, searched from several starting structures in PBEsol, relaxed in VASP, given its energies by single points in our DFT code, corrected for its size, and set against HSE06's band edges", "program": "VASP 6.6.1 for the supercells' structures, with our DFT code for their energies, our DFT code for the band edges and the permittivity, and pydefect 0.10.1 for the correction", "known_error": "This sort of defect wasn't checked systematically, but donors' levels deeper than 0.1 eV were 0.4 eV from measured ones on average, and anion vacancies' 0.6 eV; formation energies were 0.5 eV off for Schottky and Frenkel pairs, nearly all in halides, and a like calculation of neutral oxygen vacancies was 0.8 eV off. All those tests but the oxygen vacancies' had VASP's energies for the supercells, and not our DFT code's. The cells weren't relaxed again in our DFT code, which would usually change the energies only slightly. A capture's relaxation and emission peak are more sensitive to that."}, "notes": ["Charges from +2 to −2 were calculated, in a supercell of 88 atoms whose images lie 9.9 Å apart. There, at one mean-value k-point, away from Γ, VASP relaxed 16 defect structures with PBEsol, and then, with r²SCAN, the best at each charge that the defect held. A relaxation stops, often at its first step in the second functional, once it is predicted to gain under 4 meV more in the first or 8 meV in the second, and that gain is counted. One that runs out of steps may have up to 50 meV left. The size correction (after Kumagai and Oba) uses a static permittivity of 6.6 to 10.4 by axis.", "The remaining notes are on the crystal's structure and ground state.", "The gap in r²SCAN is typically 20 to 30% too narrow, by our tests."], "caution": "Some of these results are doubtful; see the notes after them.", "structure": {"cell": {"a": 4.74, "b": 9.414, "c": 5.525, "beta": 102.31}, "sites": [["Ga", "4e", 0.3486, 0.1823, 0.6462], ["Si", "4e", 0.152, 0.6014, 0.3321], ["O", "2a", 0, 0, 0], ["O", "4e", 0.1029, 0.2091, 0.3102], ["O", "4e", 0.2991, 0.5085, 0.1506], ["O", "4e", 0.4044, 0.7018, 0.502]], "relaxed_in": "r²SCAN", "starting_structure": "a calculated one from the Alexandria database"}, "values": {"host_band_gap_eV": 5.83, "stable_charges": [2, 1, 0, -2], "further_charges_may_be_stable": true, "transition_levels": [{"charges": "+2/+1", "above_valence_band_eV": 0.67, "below_conduction_band_eV": 5.16}, {"charges": "+1/0", "above_valence_band_eV": 1.47, "below_conduction_band_eV": 4.36}, {"charges": "0/-2", "above_valence_band_eV": 3.1, "below_conduction_band_eV": 2.73}], "formation_energy_with_fermi_level_at_valence_band_top_eV": {"+2": 1.11, "+1": 1.79, "0": 3.25, "-1": 6.45, "-2": 9.46}, "formation_energy_with_fermi_level_in_mid_gap_eV": 3.25, "growth_for_these_energies": {"favours_the_defect": "most", "chemical_potentials_from_elements_at_0_K_eV": {"O": -1.1}, "in_equilibrium_with": ["the phases into which the crystal would decompose, in its place", "O₂ gas at 1000 K and 1 bar"]}, "opposite_growth": {"chemical_potentials_from_elements_at_0_K_eV": {"O": -3.36}, "in_equilibrium_with": ["the phases into which the crystal would decompose, in its place", "solid Ga₂O₃ from the Materials Project", "solid GaO from our own calculations"], "adds_to_formation_energy_eV": 2.26}, "unpaired_electrons": {"+2": 0, "+1": 1, "0": 0, "-2": 0}, "capture_of_a_carrier": {"charge_before": -2, "captures": "hole", "zero_phonon_line_eV": 3.0, "relaxation_energy_eV": null, "mean_phonon_energy_meV": null, "huang_rhys_factor": null, "classical_barrier_to_nonradiative_capture_eV": null, "emission_peak_if_radiative_eV": null, "emission_width_at_300_K_eV": null}}, "ground_state": {"method": "r²SCAN", "program": "our DFT code", "energy_above_hull_meV_per_atom": 32, "magnetic_order": "none"}, "notes_on_the_results": {"notes": ["Aligned by the mean electrostatic potential, HSE06's valence-band top lies 0.87 eV below r²SCAN's, and its conduction-band bottom 0.35 eV above r²SCAN's, whose gap is 4.61 eV with the supercell's settings. Unless it is said below, a deep level stays put while those edges move, so its depth changes by that edge's shift.", "The formation energies and levels are from single points in our DFT code with r²SCAN, at the same k-point, on the structures that VASP relaxed: the perfect cell's and the defect's at charges of +2, +1, 0, −1 and −2. The elements' energies are our DFT code's too, as the chemical potentials are. The structures, the spins, the orbitals that decide which states count and the relaxation that follows a capture are VASP's. So are r²SCAN's own gap and band edges above, and the energy by which the perfect crystal traps a carrier, which therefore compares only roughly with the energies here.", "The level (0/−2) takes more than one electron at once, but there the charge −1 lies 0.10 eV higher, so near that a negative U isn't shown.", "At a charge of −2, it has 2 Si at 1.71 to 1.81 Å and 1 Ga at 1.98 Å, and one O atom has moved 1.1 Å away from it. At a charge of 0, it has 1 O at 1.49 Å, and one O atom has moved 0.9 Å away from it. At a charge of +1, with one unpaired electron and 59% of the atoms' spin on one O, it has 1 O at 1.38 Å. At a charge of +2, it has 2 O at 1.41 to 1.50 Å.", "These energies put the crystal 32 meV per atom above its competing phases of other formulas, so it is taken as level with them, which narrows the chemical potentials' range or fixes them. From its element at 0 K, whatever else that would form, it costs 1.10 eV less.", "At a charge of −2 the defect can capture a hole from the valence-band top, which frees 3.00 eV. The energy that the atoms then give to phonons is uncertain, since before they move the captured carrier may lie partly in a band, so it isn't given, and nor is what follows from it. Any error in HSE06's gap passes into these energies. This capture is at the level (−1/−2), 3.00 eV above the valence-band top and 2.83 eV below the conduction-band bottom. That isn't among the levels above, since the state at a charge of −1 misses being stable by 0.10 eV where it comes nearest. In that state, with one unpaired electron and 90% of the atoms' spin on two O, it has 2 Si at 1.71 to 1.80 Å and 1 O at 1.98 Å, and one O atom has moved 1.0 Å away from it. The hole is taken from its band's edge, though by this method it first traps itself in this crystal, by 1.10 eV, which would lower the zero-phonon line by as much.", "O₂ is taken as no richer than at 1000 K and 1 bar, and all else is at 0 K. With the Fermi level less than 1.10 eV below the conduction-band bottom its energy is below zero, so it would form until it had pushed the Fermi level back.", "The level (+2/+1) lies inside r²SCAN's own valence band, and would leave the gap if it moved with that edge to HSE06's. By this method, the last hole at a charge of +2 is bound hardly more deeply, if at all, than one that traps itself in the perfect crystal, which gains 1.10 eV with its self-interaction avoided. So it may belong or pass to the host, and that charge may not be stable. Each charge's spin was chosen at a k-point that splits degenerate levels, and in PBEsol unless another came close there, so a higher one may be the true one. Only its likeliest places were calculated, so a lower one may have been missed. Only the nearest neighbours are listed, so longer bonds may be left out. HSE06 often makes so wide a gap too narrow, by a few tenths of an eV or, in the widest, by over 2 eV, so levels may lie further from one edge or both than is given, and one just inside the true gap may be missed. The edges' error also passes into the formation energies of charged states, and of those with a shallow or localised carrier.", "The remaining notes are on the crystal's structure and ground state.", "Learned potentials relaxed some other structures of this formula and put them higher, and DFT didn't calculate them, so one may still be lower."]}, "run_times": {"this_property": ["Our DFT code, r²SCAN single point (22 atoms, 40 k-points): 8 s on 4 vCPUs (Intel Xeon 6975P-C).", "Our DFT code, HSE06 single point with band energies (22 atoms, 24 k-points, bands at 3 k-points): 76 s on 16 vCPUs (AMD EPYC).", "Our DFT code, r²SCAN single point with band energies (22 atoms, 90 k-points, bands at 4 k-points): 5 s on 16 vCPUs (AMD EPYC).", "Our DFT code, r²SCAN DFPT Γ-point phonons, permittivity and Born charges with their ground state (22 atoms, 40 k-points, further k-points of its own for the field's response): 28 s on 16 vCPUs (AMD EPYC).", "pydefect, finite-size charge corrections, 17 runs: 2 to 4 s each on 4 vCPUs, summing to 44 s.", "Our DFT code, r²SCAN single point, 6 runs (1 k-point): from 22 s (89 atoms, charged cell) to 50 s (88 atoms) on 4 vCPUs (Intel Xeon), summing to 3.6 min.", "Its runs, timed or not, include those on the perfect crystal, and any on an element, but not those behind its hull of competing phases."]}}